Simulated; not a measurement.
{"formula": "Ag2PbO2", "space_group": "C2/c", "property": "lattice thermal conductivity", "of": {"temperature_K": 600}, "method": {"name": "the phonons' Boltzmann equation with three-phonon, four-phonon and isotope scattering, and wave-like tunnelling between branches, on forces from r²SCAN", "program": "The DFT code, phono3py 4.13 and FourPhonon 1.3, with our own scripts for the force constants", "known_error": "In our tests near 300 K, some in PBEsol, crystals that were too anharmonic for this method or had imaginary modes came out at 0.3 to 4 times the measured value."}, "notes": ["An element's sites are numbered in the order in which the structure lists them.", "Wavevectors q are in the reciprocal axes of the conventional cell.", "The vibrations are calculated without spin–orbit coupling, which can shift them with such heavy atoms.", "The remaining notes are on the crystal's structure and ground state.", "r²SCAN puts Cu's and Ag's filled d levels too high, so such a compound's gap is typically 0.8 to 1.5 eV too narrow, and can close."], "caution": "Some of these results are doubtful; see the notes after them.", "structure": {"cell": {"a": 9.174, "b": 8.901, "c": 6.084, "beta": 134.66}, "sites": [["Ag", "4a", 0, 0, 0], ["Ag", "4c", 0.25, 0.25, 0], ["Pb", "4e", 0, 0.3811, 0.25], ["O", "8f", 0.1915, 0.4451, 0.1209]], "relaxed_in": "r²SCAN", "starting_structure": "a measured one from the Crystallography Open Database"}, "values": {"conductivity_W_per_m_K": null}, "ground_state": {"method": "r²SCAN", "program": "dft", "energy_above_hull_meV_per_atom": 0, "magnetic_order": "none"}, "notes_on_the_results": {"notes": ["The conductivity isn't settled, since in displacements as large as thermal motion's at 600 K the cubic forces are 31.9% of the harmonic ones, and we trust force constants of the lattice at rest only up to 30%. Its phonons' widths are on average 6.1% of their frequencies. The fitted force constants give no imaginary phonon.", "The solution itself came to 1.20 W/(m K), as a mean over directions. That and the figures below may be far off, and count as no values. In our tests, crystals that were too anharmonic mostly came out at 0.4 to 0.9 times their measured conductivities, but CuI at 4 times. The force constants were fitted to the forces in 142 randomly displaced supercells, with Born charges found by perturbation theory with r²SCAN.", "By direction, the solution came to 1.31 W/(m K) along a, 0.89 along b and 1.21 along c, and its principal values are 0.89, 1.20 and 1.51. The lowest lies along b.", "The heat capacity is 2.27 MJ/(m³ K). In displacements as large as classical thermal motion's, the cubic forces are 32% of the harmonic ones. The strongest bonds set that figure, which says little of a loosely held atom. Over all the modes, most of which carry little heat, the phonons' widths are on average 6.1% of their frequencies, and would be 3.5% without four-phonon scattering. Four-phonon collisions make 29% of the scattering of those that carry the heat.", "Half of the heat is carried by phonons below 35 cm⁻¹, and nine tenths below 299, in a spectrum that reaches 537 and whose widest gap runs from 173 to 252. Half is carried by free paths of over 5.2 nm, in modes that hold 2.4% of the heat capacity. Half is carried by phonons that are faster than 1.3 km/s, and half by those that live longer than 4.0 ps. These medians follow whichever modes still carry the heat, so more scattering can raise them.", "By frequency, in steps of 50 cm⁻¹ from zero, the shares of the heat are 63, 13, 10, 2, 0, 3, 4 and 2%, with 4% above 400. By branch, counted from the lowest at each wavevector, the first 6 carry 19, 25, 18, 4, 1 and 1%, and the other 24 together 33%.", "These are the 8 modes with the largest shares of the heat on this mesh of 882 wavevectors, each with its number of equivalent wavevectors, its frequency, speed and lifetime, and their joint share: branch 2 at q = (5/63, 0, −1/9), ×2, 10 cm⁻¹, 2.1 km/s, 47 ps, 2.2%; branch 3 at q = (1/7, 0, 0), ×2, 28 cm⁻¹, 3.5 km/s, 13 ps, 1.9%; branch 3 at q = (0, 1/7, 0), ×2, 13 cm⁻¹, 2.4 km/s, 41 ps, 1.9%; branch 3 at q = (1/7, 1/7, 0), ×4, 30 cm⁻¹, 3.3 km/s, 9.1 ps, 1.9%; branch 3 at q = (2/9, 0, −1/9), ×2, 25 cm⁻¹, 3.1 km/s, 15 ps, 1.6%; branch 3 at q = (5/63, 1/7, −1/9), ×4, 22 cm⁻¹, 2.4 km/s, 13 ps, 1.3%; branch 3 at q = (5/63, 0, −1/9), ×2, 18 cm⁻¹, 2.8 km/s, 16 ps, 1.3%; branch 2 at q = (5/63, 1/7, −1/9), ×4, 13 cm⁻¹, 1.7 km/s, 24 ps, 1.2%. The modes nearest Γ also stand for the longer waves that the mesh misses, so their shares, and those of the lowest frequencies, depend on the mesh. The four-phonon rates are sampled at random, so the lifetime and share of a mode that is scattered mostly that way can be far off.", "It would be 40% higher without four-phonon scattering, the same with one isotope of each element, and the same by relaxation times, which treat every collision as resisting the flow. Tunnelling between modes gives 21% of it, or 0.25 W/(m K), which is left out of the shares of the heat above. Our own correction for the longest sound waves, which phono3py's mesh samples poorly, gives 8% of the conductivity. In grains of 100 nm, whose walls scatter every phonon, it is 1.07 W/(m K), or 89% as much. That includes 0.25 W/(m K) of tunnelling, which was calculated again with the walls' scattering added to the modes' widths. Of the heat in those grains, tunnelling aside, half is carried below 40 cm⁻¹ and nine tenths below 313, and the lowest three branches carry 56%. With tunnelling, the conductivity within such a grain is 1.17 W/(m K) along a, 0.79 along b and 1.09 along c. Tunnelling isn't calculated again for the mean values without four-phonon scattering and with one isotope of each element, but is held at 0.25 W/(m K).", "By the fitted force constants, the lowest optical mode at Γ is 39 cm⁻¹, with 77% of its kinetic energy on Ag (44% on Ag1 and 33% on Ag2) and 17% on Pb; and the lowest mode of the waves that double the cell, at q = (1/2, 1/2, 1/2), is 29 cm⁻¹, with 69% of its kinetic energy on Ag (41% on Ag2 and 28% on Ag1) and 24% on Pb. Under 40 cm⁻¹ the fit can be off by tens of cm⁻¹, and can hide a weak instability. A mode can be low because its atoms are heavy, so these shares needn't show which atom is held most loosely.", "At 600 K its phonons are strongly damped. Heat then also shifts their frequencies, which is left out, and can change the value by a third or more.", "A separate calculation of its harmonic spectrum, by frozen waves, found no imaginary mode at its own wavevectors.", "The remaining notes are on the crystal's structure and ground state.", "Its cell's a ends 6% longer than in the measured structure from which it began, which is beyond the usual error."]}, "run_times": {"this_property": ["Drawing of randomly displaced supercells: 2 s on 4 vCPUs (AMD EPYC).", "r²SCAN single point, 66 runs: from 7 s (40 atoms, 12 k-points) to 29 s (50 atoms, 3×3×3 k-mesh) on 16 vCPUs (AMD EPYC), summing to 14 min.", "r²SCAN single point, 80 runs: from 18 s (30 atoms, 9 k-points) to 78 s (30 atoms, 18 k-points) on 4 vCPUs, summing to 42 min.", "r²SCAN DFPT permittivity and Born charges with their ground state (10 atoms, 90 k-points, further k-points of its own for the field's response): 21 s on 16 vCPUs (AMD EPYC).", "phono3py and FourPhonon, phonon Boltzmann transport with three-phonon scattering and randomly sampled four-phonon processes, after a fit of force constants to given forces (10 atoms, 882 three-phonon q-points): 5.0 min on 16 vCPUs (AMD EPYC).", "Together these used 7.9 vCPU-hours."]}}